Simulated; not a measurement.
{"formula": "Sc3AgIn2", "space_group": "P4/mmm", "property": "plasma frequency and Fermi velocity", "method": {"name": "r²SCAN", "program": "The DFT code and BoltzTraP2 26.3.1", "known_error": "In our tests on 28 metals, its plasma frequencies missed the measured ones by 13% in the median and were mostly too high, most of all in the magnets Fe and FeSn, at 1.7 and 2.6 times the measured."}, "notes": ["BoltzTraP2 interpolated the bands from 525 irreducible k-points. The sums over the Fermi surface are at 300 K, without spin–orbit coupling. The plasma frequency is Drude's, unscreened. All electrons are taken to have one mean free path λ, which isn't calculated. Correlations that make electrons heavier are left out.", "These are the figures of the magnetic order that is given, and can change much with that order.", "The remaining notes are on the crystal's structure and ground state.", "r²SCAN can give a metal moments that are too large, or that the real one lacks, and can choose the wrong order."], "structure": {"cell": {"a": 3.353, "c": 11.514}, "sites": [["Sc", "1a", 0, 0, 0], ["Sc", "2g", 0, 0, 0.3486], ["Ag", "1d", 0.5, 0.5, 0.5], ["In", "2h", 0.5, 0.5, 0.1765]], "relaxed_in": "r²SCAN", "starting_structure": "a calculated one from the Alexandria database"}, "values": {"plasma_frequency_eV": 2.86, "rms_fermi_velocity_1e5_m_per_s": 3.69, "resistivity_times_mean_free_path_1e-16_ohm_m2": 24.7, "lowest_plasma_frequency_eV": 2.07, "highest_plasma_frequency_eV": 3.18, "resistivity_times_mean_free_path_along_best_axis_1e-16_ohm_m2": 20.5, "resistivity_times_mean_free_path_along_worst_axis_1e-16_ohm_m2": 41.9}, "ground_state": {"method": "r²SCAN", "program": "dft", "energy_above_hull_meV_per_atom": 19, "magnetic_order": "antiferromagnetic"}, "notes_on_the_results": {"notes": ["The plasma frequency is 3.18 eV in the ab plane and 2.07 along c, with a root mean square of 2.86. On their own k-mesh, these sums have 0.50 states per eV and atom at the Fermi level.", "The resistivity times λ is 20.5 × 10⁻¹⁶ Ω m² in the ab plane and 41.9 along c, with a harmonic mean of 24.7."]}, "run_times": {"this_property": ["r²SCAN single point with band energies, 7 runs (12 atoms, 484 k-points, spin-polarised): from 29 s (bands at 49 k-points) to 76 s (bands at 320 k-points) on 16 vCPUs (AMD EPYC), summing to 5.5 min.", "BoltzTraP2, band interpolation and Boltzmann transport, 4 runs (12 atoms, 20 bands): from 11 s (100 irreducible k-points) to 16 s (220 irreducible k-points) on 4 vCPUs (AMD EPYC), summing to 53 s.", "Together these used 91 vCPU-minutes."]}}